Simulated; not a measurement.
{"subject": "Segregation of N as an interstitial to the metastable form of the coincidence interface of tetragonal MoSi2(110) with O-terminated α-quartz SiO2(0001)", "series": ["Guests as interstitials at the metastable form of the coincidence interface of tetragonal MoSi2(110) with O-terminated α-quartz SiO2(0001), in which the guest changes", "N as an interstitial at the interfaces of MoSi2 (C11b), in which the other material or the faces that meet changes"], "method": "Plane-wave PAW r²SCAN, at a cutoff of 540 eV, with no spin–orbit coupling, zero-point energy or entropy. The periodic cell has 260 sites and one guest for every 1.59 nm² of the interface, 13.6 Å from its images. Its size is fixed, and its second interface, whose atoms are held, is 11.6 Å away across the MoSi2. The learned potential PET-MAD proposed forms at the interface from 78 starts, and from more in a second search. r²SCAN relaxed 11 of those forms, mostly the likeliest to be lowest. The perfect crystal, in a cell of 81 sites, was searched likewise. The potential also started the guest on the host's sites, with that atom pushed into a hole or onto the face, and in further holes. Forms that DFT found lower from those are included. Throughout, the perfect crystal included, the guest is an added atom. It may prefer another sort of site, which isn't compared here. A guest beside a vacancy wasn't tried, and a large one may lie lower there. Nor was it tried on the sites of the SiO2 or inside that, where it may lie lower. Relaxations ran to 0.015 eV/Å, looser than the program's default, on 2 k-points with a Gaussian smearing of 0.25 eV. Each energy is a single point on 16 k-points, at a smearing of 0.15 eV, with a search for lower electronic states, extrapolated to no smearing. In those the program solves a few k-points and interpolates to the rest, which isn't its default, and the search's trials take a coarser mesh. The other cells' meshes are about as dense. The other methods are such single points on r²SCAN's lowest structures, scaled to their own volume of MoSi2: PBEsol (510 eV, lengths × 0.9978) and RPBE (510 eV, lengths × 1.0101). Neighbours are an element's atoms up to 1.25 times as far as its nearest. A segregation energy is a form's energy less that of the guest's lowest form in the perfect crystal, so a negative one means that the interface binds it. The perfect crystal's lowest form was also relaxed in r²SCAN in a cell of 432 sites. That changes its lowest energy by -0.02 eV in r²SCAN, -0.02 eV in PBEsol and -0.03 eV in RPBE, and the segregation energies count from there. Whether the guest would dissolve or precipitate isn't tested.", "known_errors": "In our tests on 6 cases at interfaces, twice the area moved the lowest segregation energy by 0.04 eV on average (8% of the mean size, and at most 0.11 eV), and the change in the work of separation by 0.07 eV on average (8% of the mean size, and at most 0.18 eV). Harder searches on other potentials found a form over 0.05 eV lower, in the bulk or at the interface, in none of 20 random cases, and on the faces in 4 of 20. None of those tests had a compound wire or SiO2. An added guest in a conducting compound has many forms. In MoSi2 and WSi2 a defect's energy can converge slowly with the cell's size. So a weak binding's sign may differ at a lower coverage. ", "lab_check": "Too few measurements could be compared to pass or fail our segregation energies at interfaces. Against the only one, a loosely measured enthalpy at Al's interface with Al₂O₃, r²SCAN bound the guest too weakly, by 57% of the measured size.", "clean_interface": {"method": "r²SCAN", "surface_cells_of_wire_and_partner": [9, 7], "angle_between_their_shortest_lattice_vectors_deg": 19.0, "wire_strain_percent": 0, "partner_principal_strains_percent": [4.4, 4.0], "wire_thickness_A": 11.6, "partner_thickness_A": 11.4, "wire_atoms_in_a_full_layer": 27, "wire_atoms_added_at_the_interface": 6, "wires_outer_layers": [{"atoms": 6, "spacing_from_the_partners_first_layer_A": 0.78}, {"atoms": 27, "spacing_from_the_partners_first_layer_A": 2.94}], "pairs_across_the_interface": {"Mo-O": {"shortest_A": 1.95, "within_2.64_A": {"pairs_per_nm2": 1.3, "mean_A": 2.05}}, "Mo-Si": {"shortest_A": 3.42}, "Si-O": {"shortest_A": 1.62, "within_2.12_A": {"pairs_per_nm2": 7.5, "mean_A": 1.64}}, "Si-Si": {"shortest_A": 2.99}}, "work_of_separation_J_m2": 5.2, "parted_face": "The faces keep the interface's own arrangement or number of atoms, so they aren't both perfect.", "work_of_adhesion_against_a_perfect_face_J_m2": 4.78, "work_of_parting_one_layer_within_the_wire_J_m2": 3.61, "bonds_that_the_partners_bare_face_formed_A": {"O-O": [1.46, 1.46, 1.59, 1.61, 1.62]}, "partner": "Every layer of it has distorted, by 0.37 to 0.95 Å.", "found_by": "learned potentials' searches over translations and the number of the wire's formula units, with the lowest forms relaxed in r²SCAN. The orientation and termination were chosen, and the interface was kept sharp.", "antisites": "The clean interface already has Mo near a site of the crystal's Si (1.1 Å from the plane). Sites here are named by their atoms in the clean cell. So a guest or vacancy in such an atom's place is really on the other sublattice, and its binding includes that antisite's removal, while the other element in its place restores the crystal's order."}, "doubts": ["Some of these results are doubtful; see the notes after them."], "in_the_perfect_crystal": [{"form": "interstitial", "r²SCAN": {"nearest_site_of_the_clean_cell_A": 1.64, "guest_to_neighbours_A": {"Si": [1.75, 1.75], "Mo": [2.05, 2.05]}, "guest_Voronoi_volume_A3": 8.5, "largest_move_of_the_host_A": 0.2, "guest_Bader_charge_e": -2.16}}, {"form": "interstitial", "r²SCAN": {"nearest_site_of_the_clean_cell_A": 1.41, "guest_to_neighbours_A": {"Si": [1.72, 1.72], "Mo": [1.97, 2.35, 2.35]}, "guest_Voronoi_volume_A3": 9.6, "largest_move_of_the_host_A": 0.39, "guest_Bader_charge_e": -2.12, "above_the_lowest_eV": 0.49}}], "at_the_interface": [{"form": "interstitial, 0.1 Å from the plane", "such_places_per_nm2": 0.63, "r²SCAN": {"nearest_site_of_the_clean_cell_A": 1.87, "guest_to_neighbours_A": {"Si": [1.75, 1.82], "Mo": [2.09, 2.26]}, "guest_Voronoi_volume_A3": 13.3, "largest_move_of_the_host_A": 0.27, "guest_Bader_charge_e": -2.0, "segregation_energy_eV": -4.65}}, {"form": "interstitial, 0.9 Å from the plane", "such_places_per_nm2": 0.63, "r²SCAN": {"nearest_site_of_the_clean_cell_A": 1.52, "guest_to_neighbours_A": {"Si": [1.73, 1.73], "Mo": [2.33, 2.55]}, "guest_Voronoi_volume_A3": 15.5, "largest_move_of_the_host_A": 0.27, "guest_Bader_charge_e": -2.09, "segregation_energy_eV": -4.48}}, {"form": "interstitial, 0.7 Å from the plane", "such_places_per_nm2": 0.63, "r²SCAN": {"nearest_site_of_the_clean_cell_A": 1.72, "guest_to_neighbours_A": {"Si": [1.81, 1.86, 1.89], "Mo": [2.14]}, "guest_Voronoi_volume_A3": 14.2, "largest_move_of_the_host_A": 0.42, "guest_Bader_charge_e": -2.22, "segregation_energy_eV": -4.34}}, {"form": "interstitial, 0.6 Å from the plane", "such_places_per_nm2": 0.63, "r²SCAN": {"nearest_site_of_the_clean_cell_A": 1.77, "guest_to_neighbours_A": {"Si": [1.81, 1.84, 1.84], "Mo": [2.27]}, "guest_Voronoi_volume_A3": 12.2, "largest_move_of_the_host_A": 0.32, "guest_Bader_charge_e": -2.21, "segregation_energy_eV": -4.13}}, {"form": "interstitial, 0.7 Å from the plane, towards the SiO2", "such_places_per_nm2": 0.63, "r²SCAN": {"nearest_site_of_the_clean_cell_A": 2.2, "guest_to_neighbours_A": {"Si": [1.77, 1.78], "Mo": [2.04]}, "guest_Voronoi_volume_A3": 12.2, "largest_move_of_the_host_A": 0.77, "guest_Bader_charge_e": -1.99, "segregation_energy_eV": -4.09}}, {"form": "interstitial, 0.4 Å from the plane, towards the SiO2", "such_places_per_nm2": 0.63, "r²SCAN": {"nearest_site_of_the_clean_cell_A": 2.25, "guest_to_neighbours_A": {"Si": [1.8, 1.84, 1.92], "Mo": [2.33]}, "guest_Voronoi_volume_A3": 11.7, "largest_move_of_the_host_A": 0.69, "guest_Bader_charge_e": -2.21, "segregation_energy_eV": -4.09}}], "lowest_form": {"segregation_energy_eV": {"r²SCAN": -4.65, "PBEsol": -4.26, "RPBE": -4.15}, "agreement": "The methods agree on the sign. In r²SCAN, PBEsol and RPBE the interface binds the guest. They span 0.50 eV, or 11% of the largest."}, "cohesion": {"method": "The cell is parted between its two materials by 13 Å of vacuum, with a dipole correction, and relaxed. The change in the work of separation is the guest's energy on the faces less that in its lowest form at the interface (Rice and Wang's measure), so a positive one strengthens it and a negative one embrittles it. This is ideal brittle parting, with no plasticity, and it matters only as far as the guest gathers there. r²SCAN relaxed 7 of the potential's forms on the faces. The two materials stay joined at the cell's second interface.", "lab_check": "This sort missed its lab check, of the sign of a guest's effect on adhesion. With the guest in the lowest form that counted on either face, r²SCAN (in some cases r²SCAN+rVV10) had the right sign in 12 of 13 cases where it lowers a measured adhesion, and in 6 of 11 where it raises one (3 of 11 before we found values on oxides' faces unsound, and stopped counting them). With the guest kept on the wire's face those were 9 of 13 and 9 of 11. Most of the measurements are loose, and a bare face can be far more reactive than a real one.", "doubts": ["The bare oxygen-rich face is far more reactive than a real one, and the lowest way of pairing its oxygens wasn't searched for.", "Some of these results are doubtful; see the notes after them."], "with_the_guest_on_the_face_of_the_wire": {"form": "added, 1.4 Å beneath the outermost plane of the face of MoSi2, though open to the vacuum", "r²SCAN": {"guest_to_neighbours_A": {"Si": [1.72, 1.72], "Mo": [2.34, 2.47]}, "largest_move_of_the_host_A": 0.25, "guest_Bader_charge_e": -2.08, "change_in_work_function_eV": 0.06, "segregation_energy_eV": -4.0}, "change_in_work_of_separation_eV_per_guest": {"r²SCAN": 0.64, "PBEsol": 0.71, "RPBE": 0.55}, "at_this_coverage": {"r²SCAN": {"J_m2": 0.06, "percent_of_the_clean_work": 1.2}}, "agreement": "The methods agree on the sign. In r²SCAN, PBEsol and RPBE it raises the work of this parting, which may not be the easiest. They span 0.16 eV, or 23% of the largest."}, "with_the_guest_on_the_face_of_the_other_material": "No value is given. That parting may be the easier one.", "notes_on_the_results": {"doubts": ["Relaxed again without the guest, the host of the form on the MoSi2 ends in another form, 0.15 eV below the clean parted cell in r²SCAN. The guest's energies there count from that host. If it takes that form only once the guest has gone, they're too high by as much.", "In r²SCAN, PBEsol and RPBE, on the faces, the cell without the guest is magnetic, and the guest can change its moments.", "The clean MoSi2 parts more easily within itself, so this isn't where the joint would break, and its own atoms may also gain by staying on the other face.", "So its faces are metastable, and the value of a guest that disturbs them is unsure by up to about 1.0 eV."]}}, "structure": {"about": "The lowest form at the interface, relaxed in r²SCAN, in Å, from the guest outwards. The interface is normal to z.", "cell": [[13.552, 0.0, 0.0], [6.744, 11.755, 0.0], [-0.349, -0.021, 22.942]], "atoms": "N 0.00 0.00 0.00; Si 0.32 1.58 0.68; Si -1.26 -0.20 -1.30; Mo 1.07 -1.46 -1.04; Mo 1.08 1.16 -1.61; O 1.39 1.43 1.91; O -1.00 2.36 1.25; O 2.55 -0.96 1.45; Si -1.18 2.44 -1.67; Si -0.77 -3.03 0.71; Si 2.11 0.14 2.58; Mo -1.05 -2.84 -1.64; O -1.78 -2.47 1.83; O 1.02 -0.58 3.52; Si 3.36 -0.13 -1.60; O -1.67 -0.35 3.32; Si -0.01 0.44 -3.76; O -3.54 -0.41 1.56; Si -2.68 -1.34 2.54; Mo -3.45 1.07 -1.62; Si -3.34 -1.57 -1.56; O 0.46 -3.71 1.54; Si 3.64 -1.90 0.65; Si 1.06 3.74 -1.54; Si -4.18 0.74 0.62; Si -0.39 -0.43 4.31; Si 0.04 -2.15 -3.81; Si -1.87 3.47 2.05; Mo 2.24 -0.86 -3.75; Si 3.47 2.44 -1.56; Mo -2.26 -0.88 -3.83; Si 1.19 -4.14 -1.61; Mo 3.39 -2.77 -1.57; Si -2.27 1.73 -3.86; Si 2.27 1.77 -3.85; O 3.40 0.65 3.35; Mo 0.01 3.06 -3.83; O -2.87 2.69 3.06; Si -3.36 3.63 -1.64; O -0.40 0.94 5.14; O -0.81 4.45 2.77; O -2.87 4.33 1.07; Mo -1.15 5.02 -1.69; Si 1.24 -4.64 2.60; O -0.57 -1.75 5.20; O -3.75 -2.12 3.45; O 4.99 -1.78 1.56; O 2.26 -3.71 3.44; Si -3.34 -4.16 -1.62; Si 2.27 -3.45 -3.82; Si -2.23 -3.48 -3.87; O 1.87 4.75 2.73; Si -1.00 -5.53 -1.53; O 0.62 3.38 4.71; O -5.55 1.17 1.41; Si -5.70 -0.27 -1.56; Si -4.52 0.44 -3.80; Si 4.54 0.46 -3.79; Si 0.54 4.64 3.67; Mo 5.65 1.14 -1.63; Si 5.72 -1.47 -1.53; O 3.66 4.85 0.64; Mo 0.03 -4.80 -3.82; Si -1.11 -0.22 -6.06; Si 2.28 4.37 -3.79; Si -2.25 4.37 -3.84; Mo 1.14 1.09 -6.05; Si 0.18 2.28 5.82; Mo 3.42 5.02 -1.51; Si -4.51 -2.19 -3.81; Si 4.54 -2.17 -3.79; Si 1.16 -1.50 -6.09; Si 4.74 1.06 4.16; O 0.12 -5.40 3.47; O 2.18 -5.75 1.88; Mo -5.59 -2.88 -1.59; Si -4.13 2.93 4.06; Si 3.49 -5.37 -1.54; O -4.42 -4.74 1.46; Si -1.11 2.40 -6.10; Si 3.04 5.60 1.93; Mo 4.51 3.07 -3.82; O -1.70 -4.19 4.90; Mo -4.53 3.06 -3.82; O 3.44 -2.27 5.27; Si 3.60 -3.60 4.36; Mo 5.63 3.63 -0.50; Si -5.49 -3.83 0.63; Si -1.16 -3.07 5.93; Mo -1.11 -2.83 -6.08; O -4.09 1.75 5.16; Si -0.01 5.66 -3.82; O 6.00 1.23 3.16; Si -5.20 -1.98 4.14; Si 3.39 -0.22 -6.08; O -2.51 -5.78 2.97; O 6.13 3.12 1.32; Si -1.37 -5.56 4.09; Mo -3.39 1.12 -6.08; O 1.52 1.86 6.64; O 4.46 2.45 4.93; Si -3.36 -1.51 -6.08; Si 1.14 3.71 -6.07; O 5.04 -0.14 5.22; O -5.18 -0.66 5.04; O -6.44 -1.84 3.11; Si 3.42 2.42 -6.09; O -1.01 2.85 6.77; Si 1.14 -4.13 -6.11; Mo 3.40 -2.82 -6.04; O -3.96 4.38 4.73; Si 4.23 -1.18 6.17; Mo -4.49 -4.80 -3.81; Si -4.63 0.48 6.02; Si 7.01 2.14 2.26; O 3.12 -0.33 7.00; O 0.09 -3.67 6.74; O -2.41 -2.58 6.84; O -3.42 -0.11 6.93; Mo -6.76 -0.89 -3.83; Si -3.41 3.70 -6.10; Si 6.75 1.75 -3.80; Mo -1.13 5.02 -6.07; Si -5.59 -5.48 -1.57; O -6.85 -3.90 1.58; Si 2.19 0.82 7.69; O -5.43 -3.31 5.00; O 3.76 -4.94 5.23; Si -3.38 -4.15 -6.12; Si 4.52 5.64 -3.76; Si -1.10 -5.43 -6.09; Si -5.63 -0.23 -6.06; Mo 5.66 1.10 -6.05; Si 7.84 2.42 -1.60; Si -2.79 -1.33 7.80; Si 0.03 0.42 -8.39; Si 5.67 -1.52 -6.07; Si -7.60 -2.76 2.45; Si -6.75 -3.49 -3.80; Si 4.90 3.66 5.91; O 1.00 0.14 8.52; Mo 3.40 5.02 -6.08; Mo -2.25 -0.85 -8.27; Mo 2.28 -0.87 -8.28; Si 0.02 -2.14 -8.38; O -1.42 -0.88 8.51; O 3.60 4.15 6.74; Mo -5.62 -2.83 -6.06; Si 2.23 1.71 -8.28; Si -2.27 1.72 -8.35; Mo -0.01 3.05 -8.28; Si 3.41 -5.43 -6.07; Si -1.86 3.81 7.78; O 1.65 -5.86 6.47; Si 6.76 4.36 -3.76; O 5.45 4.92 5.07; Si 1.03 -4.75 7.48; O -2.69 4.92 6.95; Si -7.91 -4.14 -1.55; O 5.32 -1.97 7.07; Si 5.64 3.72 -6.08; O -5.89 0.94 6.90; O 8.02 2.96 3.25; Si -2.22 -3.46 -8.35; Si 2.31 -3.45 -8.37; O 2.25 -3.99 8.19; O 3.17 1.69 8.67; Si -5.86 -4.72 5.63; O -4.52 -5.36 6.27; Si -0.14 -0.53 9.43; Si -4.49 0.44 -8.40; Si 4.51 0.44 -8.40; Mo 8.01 4.99 -1.49; Mo 0.03 -4.76 -8.33; O -2.94 2.99 8.66; Si 4.49 -2.18 -8.27; Si 2.96 5.50 7.38; Si -2.25 4.39 -8.33; O 6.07 3.11 6.89; O -6.41 -5.75 4.51; Si 2.28 4.36 -8.38; Si -4.53 -2.18 -8.36; O -0.78 4.56 8.70; O -3.89 -1.79 8.90; O -8.59 -3.47 3.50; Si -5.60 -5.43 -6.11; Mo 4.54 3.03 -8.30; O -2.57 -5.38 8.01; Mo -4.50 3.04 -8.40; O 1.84 5.12 8.46; Si 0.00 5.64 -8.37; O 0.08 -5.56 8.50; Si 7.92 2.42 -6.07; O 0.47 -1.79 10.25; O 5.75 1.13 8.63; Si 9.24 5.04 0.61; Si 6.85 2.00 7.79; Mo -4.48 -4.77 -8.36; Mo 1.11 1.07 -10.52; Si 4.46 1.33 9.57; O -0.68 0.48 10.61; O -7.04 -4.39 6.69; Si 0.61 4.86 9.47; Mo -6.75 -0.87 -8.28; Si 3.38 -4.03 9.35; Si 6.77 1.63 -8.22; Si -1.09 2.44 -10.45; Si -7.89 -4.14 -6.09; Si -1.40 -5.67 9.11; Si -4.25 2.69 9.59; Si -1.12 -0.13 -10.82; Mo -1.13 -2.75 -10.48; Mo -9.02 -4.77 -3.82; Si -3.26 -1.46 -10.43; O -6.28 -2.88 8.64; O 1.03 3.62 10.41; Si 4.51 5.66 -8.44; Si 3.25 2.42 -10.37; Mo 7.90 5.01 -6.10; O 3.23 -2.77 10.33; Si 1.17 -1.62 -11.01; O -4.04 1.29 10.36; Mo -3.35 1.04 -10.66; Si -5.16 -2.38 9.68; Si -6.73 -3.48 -8.32; Si 9.03 5.66 -3.78; O 4.09 0.10 10.57; Si -7.58 -3.30 7.76; Si 1.18 -4.12 -10.51; Si 3.31 -0.17 -10.96; Si 1.10 3.64 -10.85; O -1.55 -4.69 10.38; Mo 3.48 -2.78 -10.62; Si 6.75 4.47 -8.37; Mo -1.13 5.00 -10.47; Si -3.36 3.87 -10.63; O 5.15 4.56 9.62; Si 5.64 -1.52 -10.33; O 3.21 -5.40 10.21; Si -3.35 -4.11 -10.77; Mo 5.64 0.99 -10.57; O 4.93 2.41 10.72; O 7.92 2.75 8.73; Mo 3.38 5.01 -10.55; Si -1.11 -5.27 -10.92; O -4.67 -3.56 10.73; Si -5.68 -0.20 -10.83; O -4.46 3.81 10.78; Mo -5.67 -2.80 -10.55; O -5.95 -1.33 10.69; Si 9.84 5.49 5.86; Si 3.48 -5.39 -11.04; Si 7.26 2.78 -10.19; O -8.71 -4.02 8.65; Si 5.12 4.07 11.22; Mo -9.01 -4.76 -8.28; Si -5.66 -5.54 -10.80; O -6.41 -5.63 10.46; Si 9.01 5.69 -8.40; Si -7.85 -4.22 -10.44; Mo 7.86 5.08 -10.59"}, "notes_on_the_results": {"doubts": ["The clean interface is only metastable. ", "In r²SCAN, at the interface, the cell without the guest is magnetic, which may be an artefact."]}, "run_times": ["relaxations with the learned potential PET-MAD, which propose the guest's sites, 4 runs (81 to 260 atoms): 136 to 2,129 s each on 16 vCPUs (AMD EPYC).", "r²SCAN relaxation, 9 runs (81 to 82 atoms): 50 to 262 s each on 8 vCPUs (AMD EPYC, Intel Xeon).", "r²SCAN single point, with a search for lower electronic states, in the DFT code, 5 runs (81 to 82 atoms): 267 to 469 s each on 8 vCPUs (AMD EPYC).", "PBEsol stresses of the perfect crystal, for its lattice, in the DFT code (3 atoms): 20 s on 16 vCPUs (AMD EPYC).", "PBEsol single point, with a search for lower electronic states, in the DFT code, 4 runs (81 to 82 atoms): 133 to 278 s each on 8 vCPUs (AMD EPYC, Intel Xeon).", "RPBE stresses of the perfect crystal, for its lattice, in the DFT code (3 atoms): 19 s on 16 vCPUs (AMD EPYC).", "RPBE single point, with a search for lower electronic states, in the DFT code, 4 runs (81 to 82 atoms): 123 to 263 s each on 8 vCPUs (AMD EPYC).", "r²SCAN relaxation, 11 runs (260 to 261 atoms): 307 to 1,407 s each on 16 vCPUs (AMD EPYC, Intel Xeon).", "r²SCAN relaxation, 8 runs (260 to 261 atoms): 15 to 46 s each on one H200.", "r²SCAN single point, with a search for lower electronic states, in the DFT code, 4 runs (260 to 261 atoms): 63 to 262 s each on one H200.", "r²SCAN relaxation, 13 runs (260 to 433 atoms): 17 to 75 s each on one H100.", "r²SCAN single point, with a search for lower electronic states, in the DFT code, 9 runs (260 to 433 atoms): 54 to 384 s each on one H100.", "PBEsol single point, with a search for lower electronic states, in the DFT code, 6 runs (260 to 433 atoms): 28 to 153 s each on one H100.", "PBEsol single point, with a search for lower electronic states, in the DFT code, 2 runs (260 atoms): 39 to 122 s each on one H200.", "RPBE single point, with a search for lower electronic states, in the DFT code, 6 runs (260 to 433 atoms): 32 to 168 s each on one H100.", "RPBE single point, with a search for lower electronic states, in the DFT code, 2 runs (260 atoms): 56 to 138 s each on one H200.", "rev-vdW-DF2 stresses of the perfect crystal, for its lattice, in the DFT code (3 atoms): 36 s on 16 vCPUs (Intel Xeon).", "rev-vdW-DF2 single point, with a search for lower electronic states, in the DFT code, 2 runs (81 to 82 atoms): 142 to 218 s each on 8 vCPUs (AMD EPYC, Intel Xeon).", "rev-vdW-DF2 single point, with a search for lower electronic states, in the DFT code, 2 runs (432 to 433 atoms): 28 to 55 s each on one H100."]}